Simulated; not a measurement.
{"formula": "BaSi", "space_group": "Cmcm", "property": "Seebeck coefficient against doping and temperature", "of": {"carriers": "electrons"}, "method": {"name": "Boltzmann equation at a constant relaxation time, on r²SCAN's bands with spin–orbit coupling", "program": "The DFT code and BoltzTraP2 26.3.1", "known_error": "In our tests on six undoped semimetals at 300 K, it had the wrong sign in four, and missed the measured coefficients by 9 to 177 μV/K. In later tests with the DFT code on ScAs and WSi₂, whose bands overlap by over 1 eV, it had the right signs, and missed their small coefficients by up to 7 μV/K. Our only test on a doped crystal whose bands overlap by over 0.1 eV in r²SCAN was Cu₃SbSe₄, which is really a semiconductor, and there it missed measured coefficients by up to 340 μV/K."}, "notes": ["BoltzTraP2 interpolated the bands from 837 k-points that symmetry leaves distinct, and misses further points near the edges by about 5 meV.", "Each mass is that of one parabolic band with as many electrons and the same conductivity or Seebeck coefficient. Those are of the electrons alone, and count the undoped crystal's own among them.", "The values without an axis are for grains of all orientations side by side.", "While one sign of carrier conducts, the coefficient depends on how the relaxation time changes with energy, and not on its length. The second set of values has scattering in proportion to the density of states, which in doped crystals missed measurements by more, nearly always falling short, and sometimes had the wrong sign. Among undoped semimetals it had the measured sign in CoSi, NbP, NbAs, TaAs and ScAs, but on r²SCAN's bands not in Fe₂VAl.", "Doping only moves the Fermi level in the static crystal's bands, which is crude at 10²¹ per cm³. Phonon drag and polarons are left out, and whether the crystal can be so doped or so heated isn't calculated."], "caution": "Some of these results are doubtful; see the notes after them.", "structure": {"cell": {"a": 5.063, "b": 12.053, "c": 4.146}, "sites": [["Ba", "4c", 0, 0.1392, 0.25], ["Si", "4c", 0, 0.4425, 0.25]], "relaxed_in": "r²SCAN", "starting_structure": "a measured one from the Crystallography Open Database"}, "values": {"net_doping_per_cm3": [1e+18, 1e+19, 1e+20, 1e+21], "seebeck_coefficient_microvolt_per_K": {"300 K": [-3, -4, -5, -11], "600 K": [-3, -3, -6, -27], "900 K": [-7, -7, -10, -39]}, "seebeck_coefficient_with_scattering_by_density_of_states_microvolt_per_K": {"300 K": [38, 37, 33, 7], "600 K": [51, 51, 50, 31], "900 K": [48, 48, 49, 45]}, "seebeck_coefficient_by_axis_microvolt_per_K": {"a": {"300 K": [-1, -1, -3, -16], "600 K": [0, 0, -4, -37], "900 K": [-4, -5, -9, -49]}, "b": {"300 K": [-41, -41, -41, -40], "600 K": [-81, -81, -81, -74], "900 K": [-112, -112, -111, -101]}, "c": {"300 K": [3, 3, 2, 2], "600 K": [11, 11, 10, -6], "900 K": [13, 13, 11, -14]}}, "conductivity_over_relaxation_time_1e18_per_ohm_m_s": {"300 K": [60, 60, 61, 68], "600 K": [63, 63, 63, 70], "900 K": [68, 68, 68, 75]}, "conductivity_over_relaxation_time_by_axis_1e18_per_ohm_m_s": {"a": {"300 K": [34, 34, 34, 39], "600 K": [37, 37, 37, 42], "900 K": [41, 41, 41, 46]}, "b": {"300 K": [24, 24, 26, 44], "600 K": [25, 25, 27, 45], "900 K": [27, 27, 28, 45]}, "c": {"300 K": [120, 120, 120, 120], "600 K": [130, 130, 130, 120], "900 K": [140, 140, 140, 130]}}, "undoped_seebeck_coefficient_microvolt_per_K": {"300 K": -3, "600 K": -3, "900 K": -7}, "undoped_seebeck_coefficient_with_scattering_by_density_of_states_microvolt_per_K": {"300 K": 38, "600 K": 51, "900 K": 48}, "undoped_seebeck_coefficient_by_axis_microvolt_per_K": {"a": {"300 K": -1, "600 K": 0, "900 K": -4}, "b": {"300 K": -41, "600 K": -81, "900 K": -112}, "c": {"300 K": 3, "600 K": 11, "900 K": 13}}, "undoped_conductivity_over_relaxation_time_1e18_per_ohm_m_s": {"300 K": 60, "600 K": 63, "900 K": 68}, "undoped_conductivity_over_relaxation_time_by_axis_1e18_per_ohm_m_s": {"a": {"300 K": 34, "600 K": 37, "900 K": 41}, "b": {"300 K": 24, "600 K": 25, "900 K": 27}, "c": {"300 K": 120, "600 K": 130, "900 K": 140}}, "undoped_carriers_of_each_sign_per_cm3": {"300 K": 3.4e+20, "600 K": 4.1e+20, "900 K": 5.2e+20}, "fermi_level_above_the_conduction_band_bottom_eV": {"300 K": [0.16, 0.16, 0.17, 0.27], "600 K": [0.15, 0.15, 0.16, 0.26], "900 K": [0.13, 0.13, 0.14, 0.24]}, "conductivity_mass_in_electron_masses": {"300 K": [0.53, 0.54, 0.56, 0.7], "600 K": [0.61, 0.61, 0.62, 0.73], "900 K": [0.68, 0.68, 0.69, 0.77]}, "seebeck_mass_in_electron_masses": {"300 K": [1.4, 1.4, 1.5, 1.7], "600 K": [1.5, 1.5, 1.6, 1.9], "900 K": [1.8, 1.8, 1.8, 2.0]}, "highest_power_factor_over_relaxation_time_1e10_W_per_m_K2_s": {"300 K": 0.77, "600 K": 5.0, "900 K": 11}, "doping_at_that_power_factor_per_cm3": {"300 K": 1e+21, "600 K": 1e+21, "900 K": 1e+21}, "seebeck_coefficient_at_that_power_factor_microvolt_per_K": {"300 K": -11, "600 K": -27, "900 K": -39}, "overlap_of_these_bands_eV": 0.39}, "ground_state": {"method": "r²SCAN", "program": "dft", "energy_above_hull_meV_per_atom": 0, "magnetic_order": "none"}, "notes_on_the_results": {"notes": ["The undoped crystal's own electrons and holes change the coefficient by 10 μV/K or more up to 10²¹ per cm³ at 300 K, up to 10²¹ at 600 K and up to 10²¹ at 900 K, and the second set's often at heavier doping and lower temperature too. Those values hang on the overlap, and on giving electrons and holes the same relaxation time. r²SCAN can close a real gap. HSE06 gives these bands no gap.", "The bands have an overlap of 0.39 eV, against an overlap of 0.37 eV without spin–orbit coupling. A narrow gap or an overlap can change much with the method, and these results with it.", "Within 0.3 eV of their bottom, the conduction bands have minima at the zone-boundary point k = (0, 1, 0) (one valley) and at a point near k = (0, 0.29, 0.36) (4 valleys, 0.11 eV higher). Here k is in the reciprocal axes of the conventional cell. Valleys with a barrier of under 15 meV between them count as one.", "If the real crystal has a gap, even HSE06 may leave it too narrow or closed, since the structure was relaxed without one, which can move the bonds that set it.", "The undoped values hang on the overlap, and the coefficient above all on the assumption that electrons and holes have the same relaxation time. At 300, 600 and 900 K the two sets disagree even in its sign, so the bands alone don't settle it.", "The highest power factor is sought among the dopings of 10¹⁷ to 10²¹ per cm³ that give the coefficient the carriers' own sign, and leave the Fermi level within 0.5 eV of the overlap. At 300, 600 and 900 K it is still rising at one of those limits. At 300, 600 and 900 K its coefficient is under 100 μV/K in size, so the carriers' own conduction of heat would leave a poor thermoelectric.", "The remaining notes are on the crystal's structure and ground state.", "Learned potentials relaxed some other structures of this formula and put them higher, and DFT didn't calculate them, so one may still be lower."]}, "run_times": {"this_property": ["r²SCAN+SOC single point with band energies, 4 runs (4 atoms, 384 k-points): from 10 s (bands at 68 k-points) to 22 s (bands at 264 k-points) on 16 vCPUs (AMD EPYC), summing to 68 s.", "BoltzTraP2, band interpolation and Boltzmann transport (4 atoms, 6 bands, 837 irreducible k-points): 32 s on 4 vCPUs (Intel Xeon).", "BoltzTraP2, band interpolation and search for valleys (4 atoms, 6 bands, 837 irreducible k-points): 29 s on 4 vCPUs (Intel Xeon).", "Together these used 22 vCPU-minutes."]}}